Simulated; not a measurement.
{"formula": "GeSi", "crystal": "ordered SiGe", "space_group": "F-43m", "property": "how much a point defect lowers the lattice thermal conductivity", "of": {"defect": "Ca on Si's site", "site": "4c (0.25, 0.25, 0.25)", "charge": -2, "unpaired_electrons": 0, "guest's_distance_from_that_site_in_r²SCAN_Å": 0.94, "masses_amu": {"Ca": 40.1, "Si": 28.1}, "1e20_per_cm3_as_percent_of_the_atoms": 0.21}, "series": ["Defects on Si's site in ordered SiGe, at a charge of −2, as scatterers of heat", "Ca on Si's site in ordered SiGe, at each charge, as a scatterer of heat", "Ca on Si's site in different crystals, at a charge of −2, as a scatterer of heat"], "method": {"programs": "VASP 6.6.1 for the forces, phono3py 4.13 for three-phonon scattering and the Boltzmann equation, FourPhonon 1.3 for four-phonon scattering, and our own scripts for the sum over the three lowest branches, isotope scattering (by Tamura's formula), relaxations, force constants and T-matrix", "steps": ["The defect's spin and starting structure were taken from a separate search of ours in VASP, among several structures. By that search's energies in r²SCAN, set against HSE06's band edges, this is its stable charge for Fermi levels from 0.72 to 1.09 eV above the valence-band top, in a gap of 1.09 eV.", "It was relaxed in r²SCAN in supercells of 64 and 216 sites, and from r²SCAN's structure in HSE06 and in PBEsol in 64, each at that method's own lattice constants, in a uniform background charge. Since one k-point can distort a defect in the small supercell, r²SCAN relaxed it there with 4 symmetric ones, and the force that one alone then leaves was taken out of the other two methods' relaxations. Its distances and stretching constants are given for the large supercell in r²SCAN, and for the small one in the other two.", "In each of those, force constants were calculated for the guest and its first neighbours, and for any far-moved or spin-bearing atoms and their neighbours, by moves of ±0.02 Å, with symmetry used for equivalent atoms. In r²SCAN's small supercell that was done for the nearest 17 atoms, out to about the second neighbours, and every method takes the outer ones' part from there. HSE06 and PBEsol take the change from the small supercell to the large one from r²SCAN. Further out, to about 11 Å, the change in the force constants comes from the defect's strain and the pure crystal's third-order constants.", "Each phonon's rate of scattering is the T-matrix's, which holds to all orders for one defect in an endless crystal (after Mingo and others, 2010). It's averaged over the defect's orientations, multiplied by the concentration, and added to the phonon's other rates. A rate that is given for a frequency is a weighted mean over the phonons within about 12% of it, each scaled to it as the fourth power (or within about 20% and as the square, for the pure crystal's). So near a sharp resonance it can be far from the rate at that very frequency. Mass and bonds interfere, so their separate parts don't add up to the whole. A resonance here is a frequency at which one scattering channel's phase shift rises through an odd multiple of π/2, where that channel scatters as strongly as it can. It may be sharp or very broad, and is counted only if the shift goes on by at least 0.1π before it falls back. The shifts are found with the crystal's spectrum smoothed over about 0.2% of its highest frequency, so a resonance that needs a sharper feature of that spectrum, such as a flat band's edge, isn't counted. In 200 tests on coarser grids of frequencies and wavevectors, 96% gave the same result within 3%. In the others the lowest resonance moved by up to 60%, or was found on only one grid.", "The pure crystal was relaxed in each method, at 0 K and with no thermal expansion. HSE06's was relaxed in r²SCAN with the hybrid's change in the forces and stress added, as found in a supercell of 64 atoms.", "Its harmonic force constants come from moving each atom by ±0.02 Å, in r²SCAN in a supercell of 216 atoms. HSE06's and PBEsol's are those, plus the method's own difference from r²SCAN in 64 atoms. Each supercell has one k-point, away from Γ, and a cutoff of 420 eV. The host's Ge has its d shell in the PAW core. The dipoles' long-range part has VASP's Born charges in PBEsol, and the electronic permittivity in r²SCAN from our DFT code.", "Its third- and fourth-order constants were fitted to the forces in small, randomly shaken supercells, in r²SCAN and in PBEsol. HSE06 has no fit of its own. It takes r²SCAN's, with the third order multiplied by 1.01, the ratio of the two methods' cubic forces in one shaken supercell.", "The conductivity is the lattice's alone, with three-phonon, four-phonon and natural isotope scattering, and is a mean over directions unless one is named. Relaxation times were summed over a mesh of 29,791 wavevectors, except in the three lowest branches, which our own script summed over 6,000 distinct ones that crowd towards Γ. There the three- and four-phonon rates are interpolated, with the three-phonon ones near Γ calculated on meshes two and four times as fine. For longer waves than were calculated, both are taken to fall as the square of the frequency. What the full solution of the Boltzmann equation adds to the relaxation times' result was taken from a mesh of 9,261 wavevectors, and the tunnelling between branches was added."], "known_error": "This method missed our pass mark against measurements at 300 K. For 11 impurities that give few free carriers, r²SCAN's added thermal resistivity is typically off by a factor of 1.6, either way, where the mark was 1.5. The worst three are off by 2.5 to 3, and the conductivity itself typically by 22%. Of 21 pairs of their samples that differ clearly, 15 are in the right order. A twelfth impurity gave no result. It's much worse for dopants that give free carriers. For five in Si, 3C-SiC and GaN, the measured added resistivity is typically four times r²SCAN's, and can be far more, probably because the carriers' own scattering is left out. So these values aren't those of a crystal with that many free carriers. The change in the force constants is cut off beyond the nearest atoms, in every method alike. Against r²SCAN's own forces for a frozen sound wave, on ten dopants, that put the bonds' part of the scattering off by about 10% in the middle of the acoustic band, and by a typical factor of 1.5 (2.7 at worst) at the lowest frequencies tested, either way. Against published calculations of 12 defects, r²SCAN's added resistivity is within 40% for nine. For three shallow dopants it's about two to four times smaller than theirs, which we haven't explained."}, "results": {"r²SCAN": {"mean_conductivity_at_300_K_without_free_carriers_W_per_m_K": {"pure": 128, "1e17 per cm³": 126, "1e18 per cm³": 114, "1e19 per cm³": 77.2, "1e20 per cm³": 34.3, "1e21 per cm³": 12.9}, "defects_per_cm3_that_lower_it_by": {"a tenth": 8.7e+17, "half": 1.9e+19}, "with_1e20_defects_per_cm3": {"fall_at_300_K_percent": 73, "added_thermal_resistivity_at_300_K_m_K_per_kW": 21, "conductivity_at_300_K_with_part_of_the_scattering_W_per_m_K": {"the change of mass alone": 123, "the change of the bonds alone": 35.1}, "other_conductivities_W_per_m_K": {"at 200 K": {"pure": 194, "with_defects": 48.1}, "at 400 K": {"pure": 95.0, "with_defects": 28.1}, "at 600 K": {"pure": 61.1, "with_defects": 21.5}, "with boundaries that limit free paths to 20 nm, at 300 K": {"pure": 10.5, "with_defects": 6.58}, "with boundaries that limit free paths to 100 nm, at 300 K": {"pure": 29.5, "with_defects": 11.6}, "with boundaries that limit free paths to 1000 nm, at 300 K": {"pure": 73.1, "with_defects": 17.9}}, "below_which_half_of_the_heat_is_carried_by_relaxation_times_at_300_K": {"frequency_THz": {"pure": 2.1}, "free_path_nm": {"pure": 780}}, "mean_scattering_rates_of_phonons_at_300_K_per_ns": {"0.5 THz": {"by_the_defects": 0.074, "by_their_mass_alone": 0.00026, "by_their_bonds_alone": 0.074, "in_the_pure_crystal": 0.74}, "1 THz": {"by_the_defects": 1.5, "by_their_mass_alone": 0.0045, "by_their_bonds_alone": 1.5, "in_the_pure_crystal": 1.9}, "1.5 THz": {"by_the_defects": 22, "by_their_mass_alone": 0.027, "by_their_bonds_alone": 15, "in_the_pure_crystal": 2.6}, "2 THz": {"by_the_defects": 140, "by_their_mass_alone": 0.12, "by_their_bonds_alone": 200, "in_the_pure_crystal": 4.0}, "3 THz": {"by_the_defects": 130, "by_their_mass_alone": 1.5, "by_their_bonds_alone": 130, "in_the_pure_crystal": 22}, "4 THz": {"by_the_defects": 99, "by_their_mass_alone": 1.2, "by_their_bonds_alone": 97, "in_the_pure_crystal": 33}}}, "lowest_resonance": {"frequency_THz": 1.8}, "the_guest's_neighbours": [{"to": "3 Ge", "distance_Å": 2.82, "stretching_constant_eV_per_Å2": 4.5}, {"to": "1 Ge", "distance_Å": 2.86, "stretching_constant_eV_per_Å2": 4.3}], "Si's_neighbours_in_the_pure_crystal": [{"to": "4 Ge", "distance_Å": 2.4, "stretching_constant_eV_per_Å2": 7.3}], "principal_stiffnesses_against_moving_that_atom_alone_eV_per_Å2": {"Ca": [4.1, 4.1, 9.8], "Si in the pure crystal": [13.1, 13.1, 13.1]}}, "HSE06": {"mean_conductivity_at_300_K_without_free_carriers_W_per_m_K": {"pure": 133, "1e17 per cm³": 131, "1e18 per cm³": 120, "1e19 per cm³": 82.2, "1e20 per cm³": 37.2, "1e21 per cm³": 14.1}, "defects_per_cm3_that_lower_it_by": {"a tenth": 9.6e+17, "half": 2.1e+19}, "with_1e20_defects_per_cm3": {"fall_at_300_K_percent": 72, "added_thermal_resistivity_at_300_K_m_K_per_kW": 19, "conductivity_at_300_K_with_part_of_the_scattering_W_per_m_K": {"the change of mass alone": 128, "the change of the bonds alone": 38.0}, "other_conductivities_W_per_m_K": {"at 200 K": {"pure": 203, "with_defects": 52.6}, "at 400 K": {"pure": 99.5, "with_defects": 30.3}, "at 600 K": {"pure": 64.4, "with_defects": 23.1}, "with boundaries that limit free paths to 20 nm, at 300 K": {"pure": 10.7, "with_defects": 6.71}, "with boundaries that limit free paths to 100 nm, at 300 K": {"pure": 30.5, "with_defects": 11.9}, "with boundaries that limit free paths to 1000 nm, at 300 K": {"pure": 75.5, "with_defects": 18.7}}, "below_which_half_of_the_heat_is_carried_by_relaxation_times_at_300_K": {"frequency_THz": {"pure": 2.2}, "free_path_nm": {"pure": 810}}, "mean_scattering_rates_of_phonons_at_300_K_per_ns": {"0.5 THz": {"by_the_defects": 0.067, "by_their_mass_alone": 0.00026, "by_their_bonds_alone": 0.067, "in_the_pure_crystal": 0.68}, "1 THz": {"by_the_defects": 1.3, "by_their_mass_alone": 0.0044, "by_their_bonds_alone": 1.3, "in_the_pure_crystal": 1.9}, "1.5 THz": {"by_the_defects": 15, "by_their_mass_alone": 0.026, "by_their_bonds_alone": 12, "in_the_pure_crystal": 2.6}, "2 THz": {"by_the_defects": 170, "by_their_mass_alone": 0.11, "by_their_bonds_alone": 210, "in_the_pure_crystal": 3.8}, "3 THz": {"by_the_defects": 130, "by_their_mass_alone": 1.5, "by_their_bonds_alone": 130, "in_the_pure_crystal": 22}, "4 THz": {"by_the_defects": 100, "by_their_mass_alone": 1.3, "by_their_bonds_alone": 98, "in_the_pure_crystal": 30}}}, "lowest_resonance": {"frequency_THz": 1.9}, "the_guest's_neighbours": [{"to": "3 Ge", "distance_Å": 2.8, "stretching_constant_eV_per_Å2": 4.7}, {"to": "1 Ge", "distance_Å": 2.84, "stretching_constant_eV_per_Å2": 4.4}], "Si's_neighbours_in_the_pure_crystal": [{"to": "4 Ge", "distance_Å": 2.4, "stretching_constant_eV_per_Å2": 7.7}], "principal_stiffnesses_against_moving_that_atom_alone_eV_per_Å2": {"Ca": [4.1, 4.1, 9.9], "Si in the pure crystal": [13.5, 13.5, 13.5]}}, "PBEsol": {"mean_conductivity_at_300_K_without_free_carriers_W_per_m_K": {"pure": 107, "1e17 per cm³": 106, "1e18 per cm³": 96.6, "1e19 per cm³": 66.2, "1e20 per cm³": 30.4, "1e21 per cm³": 11.7}, "defects_per_cm3_that_lower_it_by": {"a tenth": 1e+18, "half": 2.1e+19}, "with_1e20_defects_per_cm3": {"fall_at_300_K_percent": 72, "added_thermal_resistivity_at_300_K_m_K_per_kW": 24, "conductivity_at_300_K_with_part_of_the_scattering_W_per_m_K": {"the change of mass alone": 104, "the change of the bonds alone": 30.9}, "other_conductivities_W_per_m_K": {"at 200 K": {"pure": 168, "with_defects": 42.7}, "at 400 K": {"pure": 77.5, "with_defects": 24.6}, "at 600 K": {"pure": 48.1, "with_defects": 18.5}, "with boundaries that limit free paths to 20 nm, at 300 K": {"pure": 9.7, "with_defects": 6.02}, "with boundaries that limit free paths to 100 nm, at 300 K": {"pure": 26.1, "with_defects": 10.3}, "with boundaries that limit free paths to 1000 nm, at 300 K": {"pure": 61.0, "with_defects": 15.5}}, "below_which_half_of_the_heat_is_carried_by_relaxation_times_at_300_K": {"frequency_THz": {"pure": 1.9}, "free_path_nm": {"pure": 840}}, "mean_scattering_rates_of_phonons_at_300_K_per_ns": {"0.5 THz": {"by_the_defects": 0.11, "by_their_mass_alone": 0.00033, "by_their_bonds_alone": 0.1, "in_the_pure_crystal": 0.9}, "1 THz": {"by_the_defects": 2.6, "by_their_mass_alone": 0.0058, "by_their_bonds_alone": 2.4, "in_the_pure_crystal": 2.1}, "1.5 THz": {"by_the_defects": 220, "by_their_mass_alone": 0.037, "by_their_bonds_alone": 140, "in_the_pure_crystal": 2.7}, "2 THz": {"by_the_defects": 140, "by_their_mass_alone": 0.22, "by_their_bonds_alone": 140, "in_the_pure_crystal": 7.5}, "3 THz": {"by_the_defects": 110, "by_their_mass_alone": 1.9, "by_their_bonds_alone": 110, "in_the_pure_crystal": 34}, "4 THz": {"by_the_defects": 97, "by_their_mass_alone": 1.2, "by_their_bonds_alone": 95, "in_the_pure_crystal": 35}}}, "lowest_resonance": {"frequency_THz": 1.5}, "the_guest's_neighbours": [{"to": "3 Ge", "distance_Å": 2.81, "stretching_constant_eV_per_Å2": 4.2}, {"to": "1 Ge", "distance_Å": 2.84, "stretching_constant_eV_per_Å2": 4.1}, {"to": "3 Si", "distance_Å": 3.19, "stretching_constant_eV_per_Å2": 1.1}], "Si's_neighbours_in_the_pure_crystal": [{"to": "4 Ge", "distance_Å": 2.41, "stretching_constant_eV_per_Å2": 7.2}], "principal_stiffnesses_against_moving_that_atom_alone_eV_per_Å2": {"Ca": [3.3, 3.3, 9.5], "Si in the pure crystal": [12.3, 12.3, 12.3]}}}, "agreement": "At 300 K, 1e20 of these defects per cm³ lower the mean conductivity by 73% in r²SCAN, 72% in HSE06 and 72% in PBEsol. So the methods roughly agree on the added resistivity, whose largest value is 1.22 times the smallest. Beside that of the Si that it replaces, the guest's mean stiffness is 54% lower in r²SCAN, 55% lower in HSE06 and 56% lower in PBEsol. In every method the change of the bonds alone scatters more than that of mass. The lowest resonance is at 1.8 THz in r²SCAN, 1.9 THz in HSE06 and 1.5 THz in PBEsol.", "structure": {"host": {"cell_in_Å": {"r²SCAN": {"a": 5.553}, "HSE06": {"a": 5.546}, "PBEsol": {"a": 5.56}}, "sites_in_r²SCAN": [["Ge", "4a", 0.0, 0.0, 0.0], ["Si", "4c", 0.25, 0.25, 0.25]], "starting_structure": "a calculated one from the Materials Project"}, "the_guest's_place_in_r²SCAN_as_fractions_of_the_cell": [0.152, 0.348, 0.348], "nearby_atoms_in_r²SCAN_in_Å_from_the_guest_with_x_along_a_and_y_in_the_plane_of_a_and_b": [["Ca", 0.0, 0.0, 0.0], ["Ge", -0.8, -1.91, -1.91], ["Ge", 1.91, 0.8, -1.91], ["Ge", 1.91, -1.91, 0.8], ["Ge", -1.65, 1.65, 1.65], ["Si", -2.28, 2.28, -0.6], ["Si", -2.28, -0.6, 2.28], ["Si", 0.6, 2.28, 2.28], ["Si", 3.33, 2.22, -0.61], ["Si", -2.22, -3.33, -0.61], ["Si", -2.22, -0.61, -3.33], ["Si", 0.61, 2.22, -3.33], ["Si", 3.33, -0.61, 2.22], ["Si", 0.61, -3.33, 2.22], ["Ge", -3.61, 0.81, -1.97], ["Ge", -0.81, 3.61, -1.97], ["Ge", -0.81, -1.97, 3.61], ["Ge", 1.97, 0.81, 3.61], ["Ge", -3.61, -1.97, 0.81], ["Ge", 1.97, 3.61, 0.81]]}, "notes": {"on all the methods": ["These values are for this defect alone, spread at random, with no clusters or precipitates. The higher concentrations may be far more than the crystal can dissolve.", "A charged defect comes with free carriers or with other defects that balance its charge, and their own scattering is left out, as is any heat that carriers conduct. For a shallow dopant, the free carriers can scatter more than the dopant does.", "In r²SCAN the guest has moved 0.9 Å off the site of the Si that it replaces, so it isn't a plain substitution.", "Spin–orbit coupling is left out.", "In r²SCAN, the added resistivity at 1e20 per cm³ changes by 1.7% without the finest mesh of wavevectors, by relaxation times, and by 7% if the second neighbours' own force constants come from the strain alone.", "In the small supercell, one k-point leaves a force of up to 0.11 eV/Å in r²SCAN on the structure that was relaxed with several. So the defect feels its periodic images strongly there, and the other methods' differences from r²SCAN are less sure.", "The real material's atoms are disordered, which scatters phonons strongly. This ordered model conducts much better, so a defect lowers its conductivity by a larger share.", "The pure crystal's own force constants and scattering rates were calculated once beforehand, in 105 core-hours, which the runs below leave out.", "VASP prints its BRMIX warning once in a charged cell's first, rough run, since that starts from neutral atoms' density. That one is harmless."], "on r²SCAN": ["Left free, it lost some of the symmetry of r²SCAN's structure in the small supercell, but gained only 2 meV by that. The single k-point lacks that symmetry too and is the likely cause, so it was relaxed again with the symmetry held, and that is the structure used."], "on PBEsol": ["The guest is held so loosely that it would move by 0.18 Å (root mean square) along its softest direction at 300 K, against 0.08 Å in the pure crystal. Harmonic force constants describe that poorly, so these values are rough.", "Left free, it lost some of the symmetry of r²SCAN's structure in the small supercell, but gained only 1 meV by that. The single k-point lacks that symmetry too and is the likely cause, so it was relaxed again with the symmetry held, and that is the structure used."]}, "run_times": ["r²SCAN relaxation in VASP, 3 runs (64 to 216 atoms): 403 to 743 s each on 32 vCPUs (AMD EPYC, Intel Xeon).", "r²SCAN relaxation in VASP (64 atoms): 98 s on 16 vCPUs (AMD EPYC).", "r²SCAN force constants in VASP (64 atoms): 1,037 s on 16 vCPUs (Intel Xeon).", "the change in the force constants, and the supercell's stability, 4 runs: 2 to 4 s each on 4 vCPUs (AMD EPYC, Intel Xeon).", "r²SCAN force constants in VASP, 4 runs (216 atoms): 805 to 1,931 s each on 32 vCPUs (AMD EPYC).", "the T-matrix, and the Boltzmann equation in phono3py, 3 runs: 391 to 487 s each on 16 vCPUs (AMD EPYC, Intel Xeon).", "the scattering's phase shifts, for any resonances, 3 runs: 76 to 117 s each on 16 vCPUs (AMD EPYC).", "HSE06 relaxation in VASP (64 atoms): 333 s on 16 vCPUs (AMD EPYC).", "HSE06 force constants in VASP (64 atoms): 1,869 s on 16 vCPUs (AMD EPYC).", "PBEsol relaxation in VASP, 2 runs (64 atoms): 80 to 89 s each on 16 vCPUs (Intel Xeon).", "PBEsol force constants in VASP (64 atoms): 336 s on 16 vCPUs (AMD EPYC)."]}